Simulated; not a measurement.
{"formula": "CaYAgSe3", "space_group": "C2/m", "property": "orbital make-up of the electronic states", "method": {"name": "r²SCAN, with Löwdin's projections of the states", "program": "our DFT code", "known_error": "In our tests on 61 crystals, our DFT code and VASP agreed within 0.05 eV on a centre and 1 point on a share nine times in ten, but another choice of orbitals often changes a share by 10 to 60% of itself, and typically moves a centre by 0.1 eV, or by 0.3 for an early metal's d and 0.7 for a metal's p."}, "notes": ["Our DFT code projects the states on free atoms' orbitals, made orthogonal by Löwdin's method, and our own script averages over energy, so counts and shares are approximate.", "A shell's centre is the mean energy of the middle 80% of its filled states, over all its element's atoms, and its marks are the means around their 10% and 90% points. Its count includes its share of the bonds, so a formally empty shell has one too.", "Energies are from the valence-band top, and states are counted down to −12 eV, or −17 for Y 4d and Se 4p. A shell may have gaps between its marks, so its centre is a mean and needn't be a level. Weight in a distant band can pull a mark far out, and the centre too.", "The shares of the highest filled and the lowest empty state are means over any states that are degenerate with them. Those within 0.3 eV can differ, since a flatter band nearby can outweigh that state.", "The rest of the states lies in shells that aren't named, such as most elements' outer s, or in no orbital, as between the atoms. Most metals' empty p shells aren't projected on, so their neighbours' counts and shares take in part of that weight.", "The empty d shell of Ca is projected on for the shares, and not for the counts.", "The d shells of Ca and Y are wide enough to take in part of the neighbours' states, so their weight in the filled states can be too high.", "These states are calculated without spin–orbit coupling, which would split Se 4p.", "The remaining notes are on the crystal's structure and ground state.", "r²SCAN puts Cu's and Ag's filled d levels too high, so such a compound's gap is typically 0.6 to 1.1 eV too narrow, and can close."], "structure": {"cell": {"a": 18.019, "b": 4.034, "c": 8.464, "beta": 103.4}, "sites": [["Ag", "4i", 0.0316, 0, 0.7147], ["Ca", "4i", 0.3712, 0, 0.9288], ["Y", "4i", 0.3349, 0, 0.4094], ["Se", "2a", 0, 0, 0], ["Se", "2d", 0, 0.5, 0.5], ["Se", "4i", 0.1712, 0, 0.3519], ["Se", "4i", 0.1839, 0, 0.8377]], "relaxed_in": "r²SCAN", "starting_structure": "a calculated one from the Open Quantum Materials Database"}, "values": {"filled_shells": {"Ag 4d": {"electrons_per_atom": 9.8, "centre_eV": -3.9, "lower_mark_eV": -4.9, "upper_mark_eV": -2.0}, "Y 4d": {"electrons_per_atom": 1.8, "centre_eV": null, "lower_mark_eV": null, "upper_mark_eV": -1.6}, "Se 4p": {"electrons_per_atom": 5.0, "centre_eV": -2.71, "lower_mark_eV": -4.6, "upper_mark_eV": -1.1}}, "shares_within_0.3_eV_of_the_valence_band_top_percent": {"Se 4p": 66, "Ag 4d": 24, "Y 4d": 5, "Ca 3d": 2, "the rest": 3}, "shares_within_0.3_eV_of_the_conduction_band_bottom_percent": {"Y 4d": 60, "Ca 3d": 24, "Se 4p": 6, "Ag 4d": 1, "the rest": 9}, "shares_of_the_highest_filled_state_percent": {"Se 4p": 69, "Ag 4d": 24, "Y 4d": 4, "Ca 3d": 2, "the rest": 1}, "shares_of_the_lowest_empty_state_percent": {"Y 4d": 60, "Ca 3d": 27, "Se 4p": 3, "Ag 4d": 1, "the rest": 9}}, "ground_state": {"method": "r²SCAN", "program": "our DFT code", "energy_above_hull_meV_per_atom": 46, "magnetic_order": "none"}, "notes_on_the_results": {"notes": ["Part of Y 4d lies far down, among the s bands, which pull its lower mark down to −11.5 eV, and can pull its centre too, which comes out at −3.74 eV, so neither is given as a value."]}, "run_times": {"this_property": ["Our DFT code, r²SCAN single point with density of states, 2 runs (12 atoms, 256 k-points, 1,372-point k-mesh for the density of states): 55 to 78 s each on 16 vCPUs.", "Of these, the runs added for the analysis of the shells (methods run: r²SCAN) used 21 vCPU-minutes.", "Of these, the runs added for the analysis of the band edges (methods run: r²SCAN) used 15 vCPU-minutes.", "A calculation may also rest on runs that weren't added for it."]}}